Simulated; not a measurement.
{"formula": "BiVO4", "space_group": "Pbcn", "property": "point defect", "of": {"defect": "interstitial Bi"}, "method": {"name": "HSE06 supercell at one k-point, with the atoms held where r²SCAN left them after a search in PBEsol, and corrected for its size", "program": "VASP 6.6.1, with our DFT code for the band gap and the permittivities, and pydefect 0.10.1 for the correction", "known_error": "This sort of defect wasn't checked systematically, but donors' levels deeper than 0.1 eV were 0.3 eV from measured ones on average, and anion vacancies' 0.5 eV."}, "notes": ["Each charge's spin was chosen at a k-point that splits degenerate levels, and in PBEsol unless another came close there, so a higher one may be the true one. Only its likeliest places were calculated, so a lower one may have been missed. Only the nearest neighbours are listed, so longer bonds may be left out.", "In such a compound of Bi and V, HSE06's gap may be too wide as well as too narrow, and the levels' depths err with it.", "The remaining notes are on the crystal's structure and ground state.", "A real form can lie above another if it is made at high pressure or temperature. DFT can also misrank two forms, as r²SCAN puts rutile above anatase, and hcp Co above bcc.", "With spin–orbit coupling a gap in r²SCAN is usually too narrow, so it needn't be nearer the real one than the gap without."], "caution": "Some of these results are doubtful; see the notes after them.", "structure": {"cell": {"a": 5.023, "b": 11.979, "c": 5.307}, "sites": [["Bi", "4c", 0, 0.1148, 0.25], ["V", "4c", 0, 0.3935, 0.25], ["O", "8d", 0.1467, 0.3076, 0.0436], ["O", "8d", 0.2442, 0.0343, 0.9154]], "relaxed_in": "r²SCAN", "starting_structure": "a measured one from the Crystallography Open Database"}, "values": {"host_band_gap_eV": 3.73, "stable_charges": [5, 3, 0], "transition_levels": [{"charges": "+5/+3", "above_valence_band_eV": 0.99, "below_conduction_band_eV": 2.74}, {"charges": "+3/0", "above_valence_band_eV": 2.66, "below_conduction_band_eV": 1.08}]}, "ground_state": {"method": "r²SCAN", "program": "our DFT code", "energy_above_hull_meV_per_atom": 8, "magnetic_order": "none"}, "notes_on_the_results": {"notes": ["Charges from +5 to −1 were calculated, in a supercell of 96 atoms whose images lie 10.6 Å apart. There, at one mean-value k-point, away from Γ, VASP relaxed 26 defect structures with PBEsol, and then, with r²SCAN, the best at each charge that the defect held. A relaxation stops, often at its first step in the second functional, once it is predicted to gain under 4 meV more in the first or 8 meV in the second, and that gain is counted. One that runs out of steps may have up to 50 meV left. The size correction (after Kumagai and Oba) uses a static permittivity taken as 34 to 189 by axis. In our DFT code's perturbation theory with r²SCAN a polar vibration is too near zero in frequency to fix the permittivity, and that vibration is taken as real and very soft.", "VASP then ran HSE06 on six of the defect's structures and on the perfect cell, with the atoms held. Those are the states that were stable in r²SCAN or might become so, and the hybrid hasn't tested any other charge. The valence-band top is the perfect cell's highest level, moved by r²SCAN's step from its k-point to the true top, and the gap of 3.7 eV is HSE06's by our DFT code. These values leave out spin–orbit coupling, which narrows the ground state's gap by 0.16 eV.", "As the Fermi level rises through the gap, the defect's charge goes from +5 to +3, then 0. (+5/+3) lies 0.99 eV above the valence-band top and 2.74 eV below the conduction-band bottom. It takes more than one electron at once (negative U), and there the charge +4 lies 0.36 eV higher. (+3/0) lies 2.66 eV above the valence-band top and 1.08 eV below the conduction-band bottom. It takes more than one electron at once (negative U), and there the charge +2 lies 0.77 eV higher and +1 lies 0.18 eV higher. No negative state was found to be stable in the gap.", "Counting from the valence-band top, the study from r²SCAN's energies, in the same gap, has (+5/+3) at 1.01 eV; (+3/+1) at 2.70 eV; (+1/0) at 2.80 eV.", "At a charge of +3, it has 6 O at 2.25 to 2.37 Å. At a charge of +5, it has 6 O at 2.05 to 2.16 Å. At a charge of 0, with one unpaired electron and 86% of the atoms' spin on one V, it has 5 O at 2.25 to 2.56 Å, and one Bi atom has moved 1.5 Å away from it.", "At a charge of +5, HSE06 leaves a force of 0.8 eV/Å, net of any in the perfect cell, on an atom, so that state might gain up to some tenths of an eV by relaxing.", "At a charge of +5 the correction for the cell's size is 1.4 eV. It takes the charge as a point, and hasn't been tested here at so high a charge, so what rests on that state is less sure than usual.", "The remaining notes are on the crystal's structure and ground state.", "The crystal lies 8 meV per atom above another structure of this formula, one from the Materials Project in space group I4_1/a.", "Without spin–orbit coupling, a wide gap in r²SCAN of an oxide of Bi is typically within about 10% of the measured edge of absorption."]}, "run_times": {"this_property": ["Our DFT code, r²SCAN single point (24 atoms, 32 k-points): 13 s on 4 vCPUs (Intel Xeon 6975P-C).", "Our DFT code, HSE06 single point with band energies (24 atoms, 36 k-points, bands at 6 k-points): 3.5 min on 16 vCPUs (AMD EPYC).", "Our DFT code, r²SCAN single point with band energies (24 atoms, 64 k-points, bands at 4 k-points): 14 s on 4 vCPUs (AMD EPYC 9R45).", "Our DFT code, r²SCAN DFPT Γ-point phonons, permittivity and Born charges with their ground state (24 atoms, 48 k-points, further k-points of its own for the field's response): 6.5 min on 16 vCPUs (Intel Xeon).", "Our DFT code, r²SCAN DFPT Γ-point phonons with their ground state (24 atoms, 192 k-points): 4.4 min on 16 vCPUs (Intel Xeon).", "pydefect, finite-size charge corrections, 36 runs: 2 to 4 s each on 4 vCPUs, summing to 85 s.", "Its runs, timed or not, include those on the perfect crystal, and the semilocal search for the defect's structures."]}}